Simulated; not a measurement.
{"formula": "C5H9ClI5N5O", "space_group": "P-1", "property": "electric field gradients and quadrupole couplings", "method": {"name": "r²SCAN+rVV10", "program": "dft", "known_error": "In our tests on 74 crystals, 83 quadrupole couplings of various elements lay typically 10% from the measured ones, and within 25% four times in five, though small ones can be far off."}, "notes": ["The gradients are for atoms at rest. Vzz is the tensor's principal value of largest size. A coupling is the size of eQVzz/h, for the isotope's tabulated quadrupole moment Q (Stone, IAEA, INDC(NDS)-0833, 2021). A site's number counts its element's sites in the structure's order.", "Spin–orbit coupling is left out, which can move the gradients at and beside I. In our tests it moved some heavy elements' by next to nothing, and Bi's in Bi₂Se₃ by over half.", "Our tests had no ²H, and no ¹⁴N in a molecule. Where water or a CH₃, NH₃ or NH₄ group turns, a measured coupling is an average, and can be far smaller.", "The remaining notes are on the crystal's structure and ground state.", "The gap in r²SCAN+rVV10 is typically 20 to 30% too narrow, by our tests.", "With spin–orbit coupling a gap in r²SCAN+rVV10 is usually too narrow, so it needn't be nearer the real one than the gap without."], "caution": "Some of these results are doubtful; see the notes after them.", "values": {"sites": {"C1": {"Vzz_1e21_V_per_m2": -3.49, "asymmetry": 0.75}, "C2": {"Vzz_1e21_V_per_m2": -1.88, "asymmetry": 0.38}, "C3": {"Vzz_1e21_V_per_m2": 1.69, "asymmetry": 0.72}, "C4": {"Vzz_1e21_V_per_m2": 2.27, "asymmetry": 0.93}, "C5": {"Vzz_1e21_V_per_m2": -3.21, "asymmetry": 0.56}, "H1": {"Vzz_1e21_V_per_m2": 2.65, "asymmetry": 0.09, "isotope": "2H", "quadrupole_coupling_size_MHz": 0.183, "highest_NQR_line_MHz": 0.142}, "H2": {"Vzz_1e21_V_per_m2": 2.25, "asymmetry": 0.2, "isotope": "2H", "quadrupole_coupling_size_MHz": 0.155, "highest_NQR_line_MHz": 0.124}, "H3": {"Vzz_1e21_V_per_m2": 2.17, "asymmetry": 0.25, "isotope": "2H", "quadrupole_coupling_size_MHz": 0.15, "highest_NQR_line_MHz": 0.122}, "H4": {"Vzz_1e21_V_per_m2": 2.67, "asymmetry": 0.07, "isotope": "2H", "quadrupole_coupling_size_MHz": 0.185, "highest_NQR_line_MHz": 0.142}, "H5": {"Vzz_1e21_V_per_m2": 3.28, "asymmetry": 0.13, "isotope": "2H", "quadrupole_coupling_size_MHz": 0.227, "highest_NQR_line_MHz": 0.178}, "H6": {"Vzz_1e21_V_per_m2": 3.31, "asymmetry": 0.17, "isotope": "2H", "quadrupole_coupling_size_MHz": 0.229, "highest_NQR_line_MHz": 0.182}, "H7": {"Vzz_1e21_V_per_m2": 3.08, "asymmetry": 0.18, "isotope": "2H", "quadrupole_coupling_size_MHz": 0.213, "highest_NQR_line_MHz": 0.169}, "H8": {"Vzz_1e21_V_per_m2": 2.17, "asymmetry": 0.14, "isotope": "2H", "quadrupole_coupling_size_MHz": 0.15, "highest_NQR_line_MHz": 0.118}, "H9": {"Vzz_1e21_V_per_m2": 4.12, "asymmetry": 0.1, "isotope": "2H", "quadrupole_coupling_size_MHz": 0.285, "highest_NQR_line_MHz": 0.221}, "O": {"Vzz_1e21_V_per_m2": -13.6, "asymmetry": 0.83, "isotope": "17O", "quadrupole_coupling_size_MHz": 8.45, "highest_NQR_line_MHz": 2.3}, "N1": {"Vzz_1e21_V_per_m2": -6.9, "asymmetry": 0.35, "isotope": "14N", "quadrupole_coupling_size_MHz": 3.41, "highest_NQR_line_MHz": 2.86}, "N2": {"Vzz_1e21_V_per_m2": 4.31, "asymmetry": 0.9, "isotope": "14N", "quadrupole_coupling_size_MHz": 2.13, "highest_NQR_line_MHz": 2.08}, "N3": {"Vzz_1e21_V_per_m2": -3.65, "asymmetry": 0.99, "isotope": "14N", "quadrupole_coupling_size_MHz": 1.81, "highest_NQR_line_MHz": 1.8}, "N4": {"Vzz_1e21_V_per_m2": 4.03, "asymmetry": 0.75, "isotope": "14N", "quadrupole_coupling_size_MHz": 1.99, "highest_NQR_line_MHz": 1.87}, "N5": {"Vzz_1e21_V_per_m2": -6.45, "asymmetry": 0.49, "isotope": "14N", "quadrupole_coupling_size_MHz": 3.19, "highest_NQR_line_MHz": 2.78}, "I1": {"Vzz_1e21_V_per_m2": 57.1, "asymmetry": 0.49, "isotope": "127I", "quadrupole_coupling_size_MHz": 950, "highest_NQR_line_MHz": 273}, "I2": {"Vzz_1e21_V_per_m2": 114, "asymmetry": 0.03, "isotope": "127I", "quadrupole_coupling_size_MHz": 1901, "highest_NQR_line_MHz": 570}, "I3": {"Vzz_1e21_V_per_m2": 145, "asymmetry": 0.01, "isotope": "127I", "quadrupole_coupling_size_MHz": 2404, "highest_NQR_line_MHz": 721}, "I4": {"Vzz_1e21_V_per_m2": 125, "asymmetry": 0.04, "isotope": "127I", "quadrupole_coupling_size_MHz": 2085, "highest_NQR_line_MHz": 625}, "I5": {"Vzz_1e21_V_per_m2": 58.6, "asymmetry": 0.63, "isotope": "127I", "quadrupole_coupling_size_MHz": 975, "highest_NQR_line_MHz": 274}, "Cl": {"Vzz_1e21_V_per_m2": 2.69, "asymmetry": 0.33, "Vzz_axis": "at 18° to the line to its nearest atom, an H", "isotope": "35Cl", "quadrupole_coupling_size_MHz": 5.32, "highest_NQR_line_MHz": 2.71}}}, "structure": {"cell": {"a": 8.062, "b": 10.394, "c": 10.572, "alpha": 102.66, "beta": 100.57, "gamma": 91.19}, "sites": [["C", "2i", 0.0268, 0.1886, 0.435], ["C", "2i", 0.0752, 0.3646, 0.358], ["C", "2i", 0.135, 0.2915, 0.2513], ["C", "2i", 0.1361, 0.1537, 0.2345], ["C", "2i", 0.1532, 0.4994, 0.2438], ["H", "2i", 0.0135, 0.8589, 0.4931], ["H", "2i", 0.0526, 0.5741, 0.4162], ["H", "2i", 0.0742, 0.0069, 0.323], ["H", "2i", 0.1748, 0.5898, 0.2132], ["H", "2i", 0.1747, 0.2256, 0.888], ["H", "2i", 0.1792, 0.9715, 0.1372], ["H", "2i", 0.2271, 0.1029, 0.0651], ["H", "2i", 0.2274, 0.3499, 0.0941], ["H", "2i", 0.3707, 0.2487, 0.9366], ["O", "2i", 0.2657, 0.24, 0.9671], ["N", "2i", 0.0194, 0.3168, 0.4518], ["N", "2i", 0.0825, 0.1101, 0.3338], ["N", "2i", 0.0879, 0.4937, 0.3501], ["N", "2i", 0.1833, 0.379, 0.1828], ["N", "2i", 0.1805, 0.0692, 0.1362], ["I", "2i", 0.2637, 0.6391, 0.9692], ["I", "2i", 0.3514, 0.8819, 0.8216], ["I", "2i", 0.3725, 0.4708, 0.741], ["I", "2i", 0.4237, 0.0669, 0.6789], ["I", "2i", 0.5, 0.2981, 0.527], ["Cl", "2i", 0.0553, 0.8135, 0.2498]], "relaxed_in": "r²SCAN+rVV10", "starting_structure": "a measured one from the Crystallography Open Database"}, "ground_state": {"method": "r²SCAN+rVV10", "program": "dft", "energy_above_hull_meV_per_atom": 101, "magnetic_order": "none"}, "notes_on_the_results": {"notes": ["By Löwdin's projections, Cl's p orbital along the axis of Vzz holds 1.84 electrons, and the two across it 1.92 each on average. These counts move charge from anions to cations, so they compare only between sites with like neighbours, and to about 0.03 electron. In our tests an imbalance of under 0.2 electron followed the gradient poorly.", "Where the asymmetry is near 1, Vzz's sign and axis say little.", "The remaining notes are on the crystal's structure and ground state.", "The ground state's band edges weren't searched for again with spin–orbit coupling, so its gap with that may be too wide."]}, "run_times": {"this_property": ["r²SCAN+rVV10 single point with electric field gradients (52 atoms, 48 k-points): 56 s on 16 vCPUs (Intel Xeon).", "r²SCAN+rVV10 single point (52 atoms, 48 k-points): 31 s on 16 vCPUs (AMD EPYC).", "Together these used 23 vCPU-minutes."]}}